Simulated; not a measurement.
{"formula": "NbVGe4", "space_group": "C2/m", "property": "optical response and colour of a metal", "method": {"name": "r²SCAN", "program": "dft", "known_error": "In our tests on 21 metals, its reflectance near 633 nm missed the measured one by 4 percentage points in the median, but by 19 to 28 in copper, TiN and AuAl₂, and in an earlier test by 38 in VN."}, "notes": ["The spectrum is that of independent particles, without local fields or spin–orbit coupling. The free electrons' damping isn't calculated, but taken as 0.1 eV. The transitions between bands are smeared by 0.1 eV, and their lifetimes, which would smooth peaks and dips, are left out.", "A reflectance is a flat surface's at normal incidence, and the colour is that of its mirror reflection in daylight. They and ε are means over polarisations. The film is free-standing and has that mean ε, and the sunlight is AM1.5G. The sphere is far smaller than the wavelength, and a value for a range is a mean over photon energy. The dip is the lowest clear local minimum from 390 to 750 nm, and its place is only rough.", "The lowest plasmon is taken as the first energy at which ε₁ rises through zero with an ε₂ under 2, or under 5 if that zero is sharp. The strongest peak of energy loss can lie far higher. Over 8 eV ε₁ often grazes zero, so the plasmon can be many eV wide, and another zero could have counted. Its energy hasn't been tested against measurement."], "values": {"unscreened_plasma_energy_of_free_electrons_eV": 4.9, "least_unscreened_plasma_energy_over_polarisations_eV": 3.98, "polarisation_of_plasmon_and_onset": "in the direction in which the crystal conducts best", "lowest_plasmon_eV": 19.25, "interband_onset_eV": null, "reflectance_percent": {"450 nm": 55, "550 nm": 55, "633 nm": 52, "650 nm": 52}, "permittivity_at_633_nm": {"ε1": 10, "ε2": 24}, "dip_in_reflectance": {"wavelength_nm": 630, "reflectance_percent": 52}, "interband_ε2": {"0.5 eV": 24, "0.75 eV": 25, "1 eV": 26, "1.25 eV": 29, "1.5 eV": 32, "2 eV": 24, "3 eV": 23, "5 eV": 17}, "colour_CIELAB": {"L*": 79, "a*": -2, "b*": -1, "C*": 2}, "sunlight_absorbed_by_an_opaque_piece_percent": 43, "daylight_through_a_10_nm_film_percent": 16, "width_of_hyperbolic_range_eV": 0.0, "absorption_of_a_small_sphere_in_water_um2_per_um3": {"400 to 700 nm": 8.9, "700 to 1350 nm": 4.2}, "mean_interband_ε2_from_800_to_2500_nm": 27}, "structure": {"cell": {"a": 8.993, "b": 3.328, "c": 6.649, "beta": 111.65}, "sites": [["Nb", "2a", 0, 0, 0], ["V", "2c", 0, 0, 0.5], ["Ge", "4i", 0.3379, 0, 0.1783], ["Ge", "4i", 0.3387, 0, 0.6607]], "relaxed_in": "r²SCAN", "starting_structure": "a calculated one from the Alexandria database"}, "ground_state": {"method": "r²SCAN", "program": "dft", "energy_above_hull_meV_per_atom": 127, "magnetic_order": "none"}, "notes_on_the_results": {"notes": ["The free electrons' plasma energy is 4.90 eV (5.3 along c, 5.3 along b and 4.0 perpendicular to the bc plane). The plasmon is given for light polarised in the direction in which the crystal conducts best. That polarisation's ε₁ first rises through zero at 0.98 eV, but with an ε₂ of 27 that is too damped to count as a plasmon. The lowest zero that is sharp, or has little loss, is the plasmon at 19.25 eV.", "Up to 8 eV, the mean ε₂ of the transitions between bands has local peaks of 35 at 1.4 eV and 28 at 2.4 eV. For light polarised in the direction in which the crystal conducts best, the ε₂ of the transitions between bands is already over 1 at 0.3 eV, the lowest energy that is looked at, so no onset is given. A clear window, in which it stays under 1 just above the plasmon, is looked for only where the plasmon lies under 5 eV.", "At 633 nm, depending on the polarisation, the reflectance runs from 50 to 56%, a contrast of 6 points.", "The absorption of a small sphere of it in water has no strong, clear peak between 0.5 and 5 eV, but rises to 32 μm² per μm³ by 5 eV. The sphere's plasmon needs ε₁ near −3.5 and a small ε₂.", "From 3.46 eV to 5.41 eV, ε₁ is negative for one polarisation and positive for another, and that is the widest of several such stretches. But to count as hyperbolic it has to be larger in size than ε₂ in both, and no such range is 0.05 eV wide. Within that stretch it comes nearest at 5.20 eV, where ε is −4.5 + 15i at 11° from c and 3.3 + 19i at 33° from a."]}, "run_times": {"this_property": ["r²SCAN single point with independent-particle optics (6 atoms, 768 k-points, 384-point k-mesh for the optics, 81 bands, k·p interpolation between the k-points): 46 s on 4 vCPUs (AMD EPYC)."]}}